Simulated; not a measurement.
{"material": "amorphous As₃₃Te₆₇", "nominal_atomic_percent": {"As": 33.0, "Te": 67.0}, "how_its_cells_were_made": "A learned potential (a NEP) cooled 6 melts of about 100 atoms (starting temperature 1200 K) at 0.7 K/ps, under 0.3 GPa, and another, PET-MAD, annealed them. VASP, in r²SCAN+rVV10 without spin, then relaxed each glass's atoms and volume at 0 K. The melts were cooled under a load, which was chosen to bring six trial glasses near their measured densities. So fast a quench leaves more disorder than a real glass has, and the composition may really crystallise or unmix.", "cell": "Number 6 of 6. One cell's values scatter about the glass's.", "atoms_in_the_cell": {"As": 34, "Te": 69}, "structure": {"method": "A learned potential's quench, last relaxed in r²SCAN+rVV10 by our DFT code.", "cubic_cell_side_angstrom": 15.031, "positions_angstrom": {"As": [[0.71, 12.73, 5.3], [0.36, 5.87, 2.28], [2.8, 11.8, 12.07], [14.45, 11.47, 3.62], [1.35, 4.03, 3.59], [0.09, 2.88, 9.38], [6.58, 8.11, 14.24], [2.09, 14.37, 4.04], [11.45, 2.52, 8.44], [14.45, 7.22, 9.16], [12.92, 3.33, 0.03], [5.18, 2.79, 14.24], [7.09, 8.44, 3.69], [12.16, 5.08, 10.94], [1.52, 9.78, 11.39], [11.05, 8.82, 13.34], [7.6, 8.6, 7.27], [14.34, 7.06, 13.0], [9.74, 12.17, 13.7], [9.53, 11.51, 9.57], [10.91, 0.19, 11.6], [9.08, 8.89, 5.26], [3.07, 12.25, 1.8], [7.7, 5.91, 13.86], [10.69, 11.82, 2.43], [4.76, 3.23, 4.97], [0.51, 6.03, 11.09], [7.09, 14.73, 13.68], [14.29, 3.96, 11.52], [12.91, 5.35, 8.59], [1.23, 6.41, 7.59], [11.84, 6.95, 14.82], [9.48, 14.57, 14.21], [1.17, 14.61, 14.54]], "Te": [[5.62, 10.51, 10.39], [14.12, 8.27, 5.8], [7.88, 0.75, 8.9], [12.95, 4.79, 2.22], [13.3, 9.26, 12.08], [12.84, 11.15, 7.1], [1.49, 8.81, 4.1], [0.12, 0.92, 3.54], [7.01, 13.42, 11.38], [8.9, 12.49, 5.74], [14.72, 11.95, 8.94], [3.38, 12.7, 9.58], [12.35, 2.69, 5.22], [3.54, 5.36, 4.05], [11.12, 9.58, 8.59], [4.62, 8.17, 9.29], [5.11, 13.88, 6.31], [10.35, 5.81, 7.9], [12.9, 0.73, 0.59], [7.2, 2.14, 12.68], [13.3, 8.64, 1.28], [10.2, 3.28, 10.62], [1.65, 5.17, 0.11], [9.67, 6.66, 1.26], [6.33, 5.41, 11.57], [9.25, 3.19, 2.23], [9.54, 1.66, 6.86], [6.35, 10.98, 3.74], [13.15, 0.82, 12.86], [4.97, 1.53, 2.95], [5.75, 2.58, 8.54], [3.68, 14.07, 15.01], [9.67, 7.5, 11.48], [0.52, 11.93, 1.24], [6.67, 4.97, 7.58], [11.38, 12.52, 11.6], [1.52, 0.95, 10.57], [5.43, 8.34, 5.81], [10.2, 13.54, 8.03], [3.95, 4.21, 12.4], [6.86, 0.27, 4.57], [13.92, 0.66, 6.18], [6.14, 4.8, 0.64], [0.53, 12.95, 12.56], [2.11, 2.46, 1.48], [7.09, 4.49, 4.85], [12.47, 13.22, 3.8], [2.65, 10.91, 5.49], [1.37, 7.98, 14.33], [14.64, 5.52, 5.72], [12.62, 0.4, 9.55], [3.89, 8.28, 2.14], [1.57, 1.91, 13.21], [4.13, 10.32, 0.3], [6.62, 12.1, 1.2], [11.89, 11.99, 0.13], [8.44, 9.09, 0.88], [3.28, 7.89, 11.88], [7.27, 11.22, 7.69], [10.2, 6.45, 5.24], [4.66, 14.96, 10.77], [11.48, 9.38, 3.18], [10.31, 3.32, 14.64], [2.93, 0.43, 6.32], [10.65, 1.12, 3.35], [1.8, 10.03, 8.76], [8.49, 14.44, 1.64], [2.23, 4.27, 8.74], [7.73, 9.39, 12.19]]}}, "density": {"method": "The volume that VASP's r²SCAN+rVV10 gave after the learned potential's quench.", "known_error": "It was about 4% under the measured density in 32 chalcogenide glasses and films.", "g_per_cm3": 5.55}, "thermal_conductivity": {"method": "Calculated by the harmonic theory of Allen and Feldman, in r²SCAN+rVV10 without spin, by our plane-wave PAW DFT code. That relaxed the cell's atoms again at its volume, to 0.003 eV/Å, and found its force constants by perturbation theory, at 300 eV and Γ. They were interpolated to 4×4×4 wavevectors, with the long-ranged forces of the Born charges. A mode's diffusivity sums its couplings to the others by the heat flux, and we gave that sum's delta function a Gaussian's standard deviation of 0.27 meV, which is four spacings of the lower half of the modes. The modes have Bose–Einstein statistics, and the structure is frozen at every temperature. Anharmonicity, the long free paths of sound waves, any electrons' heat and a film's interfaces are left out.", "known_error": "It usually reads low, and it failed its check on changes. For about 35 chalcogenide glasses and films at room temperature, it gave a median of about 0.75 of the measured value, and 0.6 to 1.15 for eight in ten. Most bulk selenides read about 0.7, as did Ge₂Sb₂Te₅, the best-measured film, while one laboratory's films and two Te-rich glasses mostly read high. It followed the changes among bulk Ge–Ga–Se glasses, but among like tellurides it did worse than assuming none. Other temperatures are unchecked, and many such glasses soften or crystallise below 600 K.", "at_300_k_w_per_m_k": 0.135, "along_x_y_and_z_at_300_k_w_per_m_k": [0.134, 0.146, 0.125], "by_temperature_w_per_m_k": {"100 K": 0.128, "150 K": 0.132, "200 K": 0.134, "250 K": 0.135, "300 K": 0.135, "400 K": 0.135, "500 K": 0.136, "600 K": 0.136}}, "dielectric_response": {"method": "Perturbation theory in r²SCAN+rVV10 by our DFT code, on one shifted k-point, with the ions' part from the harmonic modes at Γ. One soft mode can dominate that part in a cell.", "known_error": "These weren't checked against measurements, and defect levels in a quenched cell's gap can inflate them. In 99 chalcogenide cells the electronic constant was a median 6% above that of a method in VASP, and the static one 9%. In this cell, the program warned that the k-points may be too few for this response.", "electronic_dielectric_constant": 17.9, "static_dielectric_constant": 34.9, "mean_born_charges_e": {"As": 1.01, "Te": -0.5}}, "run_times": ["r²SCAN+rVV10 relaxation, perturbation theory with a field and Allen–Feldman sums in our DFT code (103 atoms): 3,582 s on 16 vCPUs (AMD EPYC)."]}